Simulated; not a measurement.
{"formula": "Cu3SbSe3", "space_group": "Pnma", "property": "point defect", "of": {"defect": "Se vacancy", "site": ["Se", "8d", 0.1576, 0.0598, 0.8449]}, "method": {"name": "r²SCAN supercell at one k-point, searched from several starting structures in PBEsol, corrected for its size, and set against HSE06's band edges", "program": "VASP 6.6.1, with our DFT code for the band edges and the permittivity, and pydefect 0.10.1 for the correction", "known_error": "Seven anion vacancies' levels were 0.6 eV from measured ones on average; formation energies were 0.5 eV off for Schottky and Frenkel pairs, nearly all in halides, and a like calculation of neutral oxygen vacancies was 0.8 eV off."}, "notes": ["Only the nearest neighbours are listed, so longer bonds may be left out.", "The remaining notes are on the crystal's structure and ground state.", "r²SCAN puts Cu's and Ag's filled d levels too high, so such a compound's gap is typically 0.6 to 1.1 eV too narrow, and can close."], "caution": "Some of these results are doubtful; see the notes after them.", "values": {"host_band_gap_eV": 1.32, "stable_charges": [0], "further_charges_may_be_stable": true, "transition_levels": [], "formation_energy_with_fermi_level_at_valence_band_top_eV": {"0": 1.72}, "formation_energy_with_fermi_level_in_mid_gap_eV": 1.72, "growth_for_these_energies": {"favours_the_defect": "most", "chemical_potentials_from_elements_at_0_K_eV": {"Se": -0.48}, "in_equilibrium_with": ["the phases into which the crystal would decompose, in its place", "elemental Cu", "solid Cu₃Se₂ from the Materials Project"]}}, "structure": {"cell": {"a": 8.017, "b": 10.604, "c": 6.829}, "sites": [["Cu", "4c", 0.209, 0.25, 0.0532], ["Cu", "8d", 0.1034, 0.0508, 0.2269], ["Sb", "4c", 0.2472, 0.25, 0.6165], ["Se", "4c", 0.0089, 0.25, 0.3555], ["Se", "8d", 0.1576, 0.0598, 0.8449]], "relaxed_in": "r²SCAN", "starting_structure": "a measured one from the Crystallography Open Database"}, "ground_state": {"method": "r²SCAN", "program": "our DFT code", "energy_above_hull_meV_per_atom": 31, "magnetic_order": "none"}, "notes_on_the_results": {"notes": ["Charges from +2 to 0 were calculated, in a supercell of 56 atoms whose images lie 10.5 Å apart. There, at one mean-value k-point, away from Γ, VASP relaxed eight defect structures with PBEsol, and then, with r²SCAN, the best at each charge that the defect held. A relaxation stops, often at its first step in the second functional, once it is predicted to gain under 4 meV more in the first or 8 meV in the second, and that gain is counted. One that runs out of steps may have up to 50 meV left. The size correction (after Kumagai and Oba) uses a static permittivity of 12.2 to 18.9 by axis. Of two sites it is on the one that is lowest at a charge of +2, by 0.29 eV in PBEsol. Its other charges were started only there, and on another site its levels may differ.", "Aligned by the mean electrostatic potential, HSE06's valence-band top lies 0.57 eV below r²SCAN's, and its conduction-band bottom 0.02 eV above r²SCAN's, whose gap is 0.73 eV with the supercell's settings. These values leave out spin–orbit coupling, which narrows the ground state's gap by 0.03 eV. Unless it is said below, a deep level stays put while those edges move, so its depth changes by that edge's shift.", "It isn't clear whether one of its orbitals shifts with a band edge from r²SCAN to HSE06, which leaves its donor level (between 0.89 and 1.32 eV below the conduction-band bottom) unsettled.", "At a charge of +1, with one unpaired electron and 61% of the atoms' spin on one Sb, two Cu and one Se, one Cu atom nearby moves 1.6 Å away from the site, and then has 3 Se at 2.35 to 2.72 Å, 2 Cu at 2.54 to 2.76 Å and 1 Sb at 2.73 Å. At a charge of 0, one Cu atom nearby moves 1.6 Å away from the site, and then has 2 Se at 2.32 Å, 3 Cu at 2.60 to 2.68 Å and 1 Sb at 2.78 Å, while one other Cu atom moves 1.3 Å.", "These energies put the crystal 31 meV per atom above its competing phases of other formulas, so it is taken as level with them, which narrows the chemical potentials' range or fixes them.", "At a charge of +1 the defect can capture an electron from the conduction-band bottom, which frees 0.89 eV. Its luminescence isn't settled, since its level (+1/0) turns on whether one of its orbitals moves with a band edge, which is in doubt, so these numbers are only for information. The atoms then move, by 10.9 amu^½ Å in mass-weighted distance, and give 0.33 eV to phonons, so the emission peaks at 0.56 eV. Of that relaxation, 0.03 eV is the correction for the cell's size, mostly for the ions' polarisation beyond it. The motion and its forces are only those within the cell. By the forces that set off that motion, the phonons' mean energy is 8 meV, and so the Huang–Rhys factor is 42. That makes the band 0.12 eV wide at half its height in the cold, and 0.31 eV at 300 K. The two states' parabolas cross 0.24 eV up, which is the classical barrier to capture without light. Any error in HSE06's gap passes into these energies.", "No run was made at a negative charge, since the search stops where PBEsol shows no level of the defect's own for more electrons, so such a state isn't ruled out.", "The energy at a charge of +1 turns on whether one of its orbitals shifts with a band edge from r²SCAN to HSE06, so neither that nor its levels are settled. With the Fermi level at the conduction-band bottom, Sb on Se's site and a distant vacancy of Sb together cost 2.3 eV less, so there this vacancy may turn into such a pair. A separate search, for the crystal's doping limits, found this defect lower, with a formation energy at the valence-band top of 3.54 eV at a charge of −2, though perhaps on another site. So a stable charge or a level may be missing or wrong here. Whether a charge more positive than 0 is stable isn't known, since that turns on an energy that this method can't give.", "These numbers aren't settled, and are only for information. With the Fermi level at the valence-band top, the formation energy came out at 2.21 eV at a charge of +2 and 1.30 eV at +1. Counted from the valence-band top, the runs put the level (+1/0) at 0.42 eV."]}, "run_times": {"this_property": ["Our DFT code, HSE06 single point with band energies (28 atoms, 36 k-points, bands at 4 k-points): 9.9 min on 32 vCPUs (AMD EPYC).", "Our DFT code, r²SCAN single point with band energies (28 atoms, 54 k-points, bands at 4 k-points): 16 s on 16 vCPUs (AMD EPYC).", "Our DFT code, r²SCAN DFPT Γ-point phonons, permittivity and Born charges with their ground state (28 atoms, 54 k-points, further k-points of its own for the field's response): 7.7 min on 16 vCPUs (AMD EPYC).", "pydefect, finite-size charge corrections, 8 runs: 2 to 3 s each on 4 vCPUs, summing to 19 s.", "Its runs, timed or not, include those on the perfect crystal, and any on an element, but not those behind its hull of competing phases."]}}